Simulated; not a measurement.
{"formula": "HgCdS2", "space_group": "P2_1/m", "property": "relaxed structure and formation energy", "method": {"name": "r²SCAN+rVV10", "program": "dft", "known_error": "On layered crystals in our tests, it missed measured formation enthalpies by 0.08 eV per atom and volumes by 1.9% on average. Its competing phases and elements may have used any of our builds. Put on one zero, their energies agreed within 0.13 meV per atom in nine of ten, but about one magnetic run in fifty ended in another state."}, "notes": ["The values with spin–orbit coupling rest on a further run, with no atom moved. All the others leave it out.", "The hull is built from a list of measured and predicted phases of these elements, in the same method. Most of those were relaxed by a learned potential and then loosely by DFT, which in a few left the potential's cell as it was.", "A label such as S1 counts that element's sites, in the structure's order.", "The formation energy is relative to solid Hg, hcp Cd and orthorhombic S₈.", "Without spin–orbit coupling, a narrow gap in r²SCAN+rVV10 of a compound of Sb, Te, Hg or Tl can be too wide as well as too narrow."], "caution": "Some of these results are doubtful; see the notes after them.", "values": {"formation_energy_eV_per_atom": -0.41, "energy_above_hull_meV_per_atom": 104, "cohesive_energy_eV_per_atom": 2.47, "band_gap_eV": 0.89, "gap_is_direct": true, "least_direct_gap_eV": 0.89, "density_g_per_cm3": 6.46, "volume_Å3_per_atom": 24.24, "magnetic_order": "none", "formation_energy_with_spin_orbit_eV_per_atom": -0.414, "band_gap_with_spin_orbit_eV": 0.89, "least_direct_gap_with_spin_orbit_eV": 0.89, "dimensions_of_bonding": 2, "is_polar": false, "nearest_neighbours_Å": {"Hg–S": 2.45, "Cd–S": 2.47}, "neighbours": {"Hg": "4 S (1 at 2.45, 2 at 2.52 and 1 at 3.18 Å) [HgS₃ trigonal plane]", "Cd": "4 S (1 at 2.47, 2 at 2.52 and 1 at 2.86 Å) [CdS₄, with angles of 88, 96, 104 and 128°]", "S1": "1 Cd at 2.47 Å and 3 Hg (2 at 2.52 and 1 at 3.18 Å)", "S2": "1 Hg at 2.45 Å and 3 Cd (2 at 2.52 and 1 at 2.86 Å)"}, "shortest_distances_of_other_pairs_Å": {"Hg–Cd": 3.71, "Cd–Cd": 3.88, "Hg–Hg": 3.99}, "lowest_mixture_of_other_formulas": [{"formula": "CdS", "space_group": "P6_3mc", "share_of_atoms": 0.5, "formation_energy_eV_per_atom": -0.786, "structure_is_from": "the Materials Project"}, {"formula": "HgS", "space_group": "P3_221", "share_of_atoms": 0.5, "formation_energy_eV_per_atom": -0.242, "structure_is_from": "the Materials Project"}], "energy_above_that_mixture_meV_per_atom": 104}, "structure": {"cell": {"a": 6.265, "b": 3.986, "c": 7.784, "beta": 94.04}, "sites": [["Hg", "2e", -0.0606, 0.25, 0.2155], ["Cd", "2e", 0.5455, 0.25, 0.7134], ["S", "2e", 0.2573, 0.25, 0.9148], ["S", "2e", 0.2679, 0.25, 0.406]], "relaxed_in": "r²SCAN+rVV10", "before_relaxation": {"source": "a calculated one from the Alexandria database", "space_group": "P2_1/m", "cell": {"a": 6.831, "b": 4.214, "c": 8.441, "beta": 91.24}, "sites": [["Hg", "2e", 0.0434, 0.25, 0.2035], ["Cd", "2e", 0.431, 0.25, 0.6735], ["S", "2e", 0.1517, 0.25, 0.8597], ["S", "2e", 0.3595, 0.25, 0.3582]]}}, "notes_on_the_results": {"notes": ["DFT reaches this structure both by itself and after a learned potential has taken the relaxation's first steps. No distortion of lower symmetry was looked for, except any that an order of spins or orbitals brings, so the crystal may be unstable against one.", "In a separate calculation of its elastic constants at 0 K, a strain lowered the structure's energy, so it came out mechanically unstable. These values are for it undistorted.", "The crystal's relaxation moved far from the starting structure.", "Through its 4 S, Hg shares edges with 2 Hg, and corners with 2 Hg (Hg–S–Hg 105°) and 6 Cd. Through its 4 S, Cd shares edges with 2 Cd, and corners with 6 Hg and 2 Cd (Cd–S–Cd 104°).", "The strongest bonds, judged by their lengths, form layers, and the shortest contact between those is Hg–S at 3.18 Å.", "Another structure of this formula, one built by analogy in space group P-4m2, lies 78 meV per atom below the crystal. That structure has a formation energy of −0.488 eV per atom and 25.2 Å³ per atom, and is listed with 4 atoms in its primitive cell. On its own mesh of k-points, that structure's gap is 0.6 eV in r²SCAN+rVV10 (a full calculation, which looks between those k-points, may find it up to 1 eV narrower, or closed).", "No moments survive from a start with parallel spins.", "The band gap is direct, at Γ."]}, "run_times": {"relaxation_and_ground_state": ["The learned potential PET-MAD, first guess at the structure, which DFT may not use (8 atoms): 9 s on 4 vCPUs (Intel Xeon).", "r²SCAN+rVV10 single point, 3 runs (8 atoms): from 7 s (72 k-points) to 13 s (48 k-points, spin-polarised) on 4 vCPUs (AMD EPYC), summing to 33 s.", "r²SCAN+rVV10 single point, 2 runs (8 atoms, 256 k-points): 7 to 8 s each on 16 vCPUs (AMD EPYC).", "r²SCAN+rVV10 relaxation, 4 runs (8 atoms): from 7 s (200 k-points, 2 steps) to 14 s (48 k-points, 9 steps) on 16 vCPUs (AMD EPYC), summing to 42 s.", "r²SCAN+rVV10 relaxation (8 atoms, 48 k-points, 3 steps): 10 s on 4 vCPUs (AMD EPYC).", "r²SCAN+rVV10 single point with band energies (8 atoms, 120 k-points, bands at 191 k-points): 8 s on 16 vCPUs (AMD EPYC).", "r²SCAN+rVV10 single point with band energies, 2 runs (8 atoms, 120 k-points): 9 s (bands at 10 k-points) and 10 s (bands at 15 k-points) on 4 vCPUs (AMD EPYC).", "r²SCAN+rVV10+SOC single point with band energies (8 atoms, 72 k-points, bands at 12 k-points): 10 s on 16 vCPUs (AMD EPYC).", "Together these used 25 vCPU-minutes."]}}